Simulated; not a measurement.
{"formula": "CsInVBr6", "space_group": "P312", "property": "relaxed structure and formation energy", "method": {"name": "r²SCAN+U+rVV10 (U = 1 eV on V)", "program": "dft", "known_error": "On oxides and halides with a U in our tests, it missed measured formation enthalpies by 0.03 eV per atom and volumes by 2% on average. Its competing phases and elements may have used any of our builds. Put on one zero, their energies agreed within 0.13 meV per atom in nine of ten, but about one magnetic run in fifty ended in another state."}, "notes": ["A learned potential took the relaxation's first steps, and DFT finished it. No distortion of lower symmetry was looked for, except any that an order of spins or orbitals brings, so the crystal may be unstable against one.", "The hull is built from a list of measured and predicted phases of these elements, in the same method. Most of those were relaxed by a learned potential and then loosely by DFT, which in a few left the potential's cell as it was.", "The energies of the metals with a U, and of O₂, F₂ and Cl₂, each have a shift that is fitted to measured formation enthalpies.", "The formation energy is relative to bcc Cs, fcc In, V's fitted energy and solid Br₂.", "Our list of phases has no other structure of this formula, so none was compared.", "Its gap is called direct or indirect in the zone of the magnetic cell, which is twice as large as the crystal's primitive cell and folds its bands.", "In our tests on five chlorides and bromides, the gap in r²SCAN with a U was up to 1.5 eV too narrow.", "r²SCAN+U+rVV10 can choose the wrong magnetic order, or give one to a crystal that really has none."], "structure": {"cell": {"a": 6.834, "c": 8.176}, "sites": [["Cs", "1a", 0, 0, 0], ["In", "1d", "1/3", "2/3", 0.5], ["V", "1f", "2/3", "1/3", 0.5], ["Br", "6l", 0.3644, 0.0056, 0.3137]], "relaxed_in": "r²SCAN+U+rVV10 (U = 1 eV on V)", "before_relaxation": {"source": "a calculated one from the Alexandria database", "space_group": "P312", "cell": {"a": 7.011, "c": 8.2}, "sites": [["Cs", "1a", 0, 0, 0], ["In", "1d", "1/3", "2/3", 0.5], ["V", "1f", "2/3", "1/3", 0.5], ["Br", "6l", 0.3773, 0.0145, 0.3147]]}}, "values": {"formation_energy_eV_per_atom": -1.303, "energy_above_hull_meV_per_atom": 46, "band_gap_eV": 1.92, "gap_is_direct": true, "least_direct_gap_eV": 1.92, "density_g_per_cm3": 3.91, "volume_Å3_per_atom": 36.75, "magnetic_order": "antiferromagnetic", "kind_of_order_is_decided_in_this_method": true, "net_moment_μB_per_formula_unit": 0.0, "dimensions_of_bonding": 3, "is_polar": false, "nearest_neighbours_Å": {"V–Br": 2.64, "In–Br": 2.69, "Cs–Br": 3.56}, "neighbours": {"Cs": "6 Br at 3.56 Å", "In": "6 Br at 2.69 Å [InBr₆ octahedron, angles 84 to 95°]", "V": "6 Br at 2.64 Å [VBr₆ octahedron, angles 85 to 95°]", "Br": "1 V at 2.64 Å, 1 In at 2.69 Å (V–Br–In 95°) and 1 Cs at 3.56 Å"}, "shortest_distances_of_other_pairs_Å": {"In–V": 3.95}, "lowest_mixture_of_other_formulas": [{"formula": "Cs3In2Br9", "space_group": "P6_3/mmc", "share_of_atoms": 0.518, "formation_energy_eV_per_atom": -1.537, "structure_is_from": "Alexandria"}, {"formula": "VBr2", "space_group": "P-3m1", "share_of_atoms": 0.333, "formation_energy_eV_per_atom": -1.209, "structure_is_from": "the Materials Project"}, {"formula": "InBr3", "space_group": "C2/m", "share_of_atoms": 0.148, "formation_energy_eV_per_atom": -1.007, "structure_is_from": "the Materials Project"}], "energy_above_that_mixture_meV_per_atom": 46}, "notes_on_the_results": {"notes": ["Through its 6 Br, In shares edges with 3 V. Through its 6 Br, V shares edges with 3 In. That count leaves out Cs.", "Occupations of the d shells' natural orbitals, out of 1 for each spin, with U = 1 eV on V: V, majority 0.98 × 3, 0.17 × 2 and minority 0.13 × 2, 0.03 × 3."]}, "run_times": {"relaxation_and_ground_state": ["The learned potential PET-OMat, first guess at the structure, which DFT may not use (9 atoms): 8 s on 4 vCPUs (AMD EPYC).", "r²SCAN+U+rVV10 single point, 6 runs (spin-polarised): from 19 s (9 atoms, 24 k-points, light settings) to 48 s (18 atoms, 12 k-points, light settings) on 4 vCPUs (Intel Xeon), summing to 2.8 min.", "r²SCAN+U+rVV10 relaxation, 4 runs (spin-polarised): from 8 s (9 atoms, 48 k-points, 6 steps) to 44 s (18 atoms, 90 k-points, 2 steps) on 16 vCPUs, summing to 78 s.", "r²SCAN+U+rVV10 single point (9 atoms, 3×3×3 k-mesh, light settings): 40 s on 4 vCPUs (Intel Xeon).", "r²SCAN+U+rVV10 single point with band energies, 2 runs (18 atoms, 90 k-points, spin-polarised): 46 s (bands at 74 k-points) and 74 s (bands at 24 k-points) on 16 vCPUs.", "Together these used 67 vCPU-minutes."]}}